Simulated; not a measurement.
{"formula": "Tl2ScSbTe4", "space_group": "P2/m", "property": "Bader charges", "method": {"name": "r²SCAN+rVV10, with Bader's analysis of the density", "program": "our DFT code", "known_error": "In our tests on over 100 crystals, our DFT code's and VASP's mean charges of an element differed by 0.01 e in the median, and by about 0.3 e at most, in perchlorates, where our DFT code's match a calculation with all the electrons."}, "notes": ["Sites are numbered by element in the order of the structure's list, and are given only where an element's atoms differ by 0.05 e or more.", "A Bader charge is not an oxidation state: in a salt it's usually smaller, and in an alloy it also counts how the atoms share the space.", "Our own script averages the atoms' charges, and gives any maximum of the density on a bond between two like atoms of a non-metal or metalloid to those atoms.", "The values leave out spin–orbit coupling.", "The remaining notes are on the crystal's structure and ground state.", "Without spin–orbit coupling, a narrow gap in r²SCAN+rVV10 of a compound of Sb, Te, Hg or Tl can be too wide as well as too narrow.", "With spin–orbit coupling a gap in r²SCAN+rVV10 is usually too narrow, so it needn't be nearer the real one than the gap without."], "structure": {"cell": {"a": 7.55, "b": 4.325, "c": 8.307, "beta": 107.36}, "sites": [["Tl", "1a", 0, 0, 0], ["Tl", "1e", 0.5, 0.5, 0], ["Sc", "1f", 0, 0.5, 0.5], ["Sb", "1g", 0.5, 0, 0.5], ["Te", "2m", 0.2272, 0, 0.7069], ["Te", "2n", 0.2516, 0.5, 0.2875]], "relaxed_in": "r²SCAN+rVV10", "starting_structure": "a calculated one from the Alexandria database"}, "values": {"mean_charges_e": {"Tl": 0.46, "Sc": 1.69, "Sb": 0.69, "Te": -0.82}, "charges_of_unlike_sites_e": {"Te1": -0.92, "Te2": -0.73}, "mean_basin_volumes_Å3": {"Tl": 31.5, "Sc": 12.3, "Sb": 24.8, "Te": 39.7}}, "ground_state": {"method": "r²SCAN+rVV10", "program": "our DFT code", "energy_above_hull_meV_per_atom": 2, "magnetic_order": "none"}, "run_times": {"this_property": ["Our DFT code, r²SCAN+rVV10 single point with Bader charges (8 atoms, 144 k-points): 35 s on 4 vCPUs (Intel Xeon)."]}}